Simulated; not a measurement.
{"material": "WIr₃ on Si(001)", "family": "metallic compounds on silicon and germanium", "design": {"semiconductor": "Si", "face": "(001)", "contact": "WIr3"}, "name": "WIr₃ on Si(001)", "semiconductor": "Si", "semiconductor_face": "(001)", "contact": "WIr3", "contact_structure": "relaxed from COD 1538094", "contact_space_group": "P6_3/mmc", "spin": "none, so any magnetic order is left out", "terminating_element": null, "segregated_element": null, "method": "Periodic cells of alternating semiconductor and contact, each with two interfaces and its own orientation of the contact, which takes the strain. The learned potential PET-MAD chose each cell's endings and arrangement. Our DFT code then relaxed all but the semiconductor's middle in r²SCAN (PAW, 480 eV). A barrier joins r²SCAN's Fermi level to the bulk's HSE06 band edges through the electrostatic potential in that middle, with spin–orbit coupling in the valence edge. It and the interface energy are means of the cell's two interfaces. The interface energy is against the bulk semiconductor and the strained contact, whose strain energy is the learned potential's, at the chemical potentials given, which are in the middle of any range that is left free, and against the pure element for any added atoms. That with no reservoir has each cell at the potentials that favour it least, of those that the two crystals allow. A relaxation has settled once its forces are under 0.12 eV/Å and the next step promises under 0.03 eV, or once they are under 0.35 eV/Å and two steps have gained under 0.03 eV.", "check_against_measurements": {"summary": "This method failed its comparison with measurements on such contacts. Against published barriers of 12 compound contacts on Si and Ge, half of them sputtered nitrides and most with one reading, it was 0.30 eV off (root mean square). The difference between two contacts was 0.36 eV off, which is worse than the 0.26 eV of predicting none, and had the right sign in only 7 of 18 pairs that differ by 0.2 eV or more. Three of the nitrides, including the worst miss, had an amorphous layer at the interface, which the calculation lacks, but it fails without them too. SiGe and interface energies are unchecked. So these values are this method's, and aren't known to be a real contact's.", "properties": {}}, "notes": ["every interface is clean and at 0 K; the search lets the outer 3 to 4 Å of each crystal mix, which for a reactive metal can take up most or all of the contact, as that may be only 11 Å thick", "the search is short and can miss the lowest arrangement, and the barriers have no image lowering or band bending", "the k-mesh is shifted to leave out the zone's centre, so states at a band's very edge aren't sampled; a negative barrier means that the Fermi level lies in the band, and its size is rough", "VASP supplied the band edges' small steps from the k-mesh to the true extrema, and the spin–orbit shift"], "caution": "Some of these results are doubtful; see the notes after them.", "electron_barrier_eV": 0.67, "hole_barrier_eV": 0.45, "hse06_band_gap_eV": 1.12, "interface_energy_J_per_m2": -0.08, "interface_energy_with_no_reservoir_J_per_m2": 0.25, "values_are": "means over the cells", "cells_without_a_result": 0, "barrier_standard_error_eV": 0.14, "barrier_standard_error_is": "from the 0.14 eV by which such a contact's cells usually scatter", "chemical_potentials_against_the_elements_eV": {"Si": 0.0, "W": -0.73, "Ir": -0.24}, "cells": [{"contact_face": "(10-10)", "contact_strains_percent": [-1.0, -1.2], "area_angstrom2": 118.4, "formula": "Ir80Si154W20", "electron_barrier_eV": 0.67, "hole_barrier_eV": 0.45, "interface_energy_J_per_m2": -0.08, "rough_electron_barriers_at_the_semiconductors_upper_and_lower_faces_from_the_field_in_its_middle_eV": [0.54, 0.8], "k_mesh": [6, 2, 1], "largest_force_eV_per_angstrom": 0.07, "relaxation_settled": true, "thickest_mixed_layer_angstrom": 2.5, "contact_atoms": 100, "contact_atoms_over_3.6_angstrom_from_the_semiconductors": 41, "structure_from_the_learned_potential": {"lattice_angstrom": [[3.846, 3.846, 0.0], [-15.386, 15.386, 0.0], [-3.458, 1.906, 37.053]], "species": ["Ir", "Ir", "Ir", "W", "W", "W", "Ir", "Ir", "W", "W", "Ir", "Ir", "Ir", "Ir", "Ir", "Ir", "Ir", "Ir", "Ir", "Ir", "Si", "Si", "Si", "Ir", "Ir", "Si", "Ir", "Si", "Si", "Si", "Si", "Si", "Si", "Si", "Ir", "Ir", "Ir", "Si", "Ir", "Ir", "Ir", "Si", "Si", "Si", "Si", "Ir", "Si", "Si", "Si", "Si", "Si", "Si", "Si", "Si", "Si", "Si", "Si", "Si", "Si", "Si", "Si", "Si", "Si", "Si", "Si", "Si", "Si", "Si", "Si", "Si", "Si", "Si", "Si", "Si", "Si", "Si", "Si", "Si", "Si", "Si", "Si", "Si", "Si", "Si", "Si", "Si", "Si", "Si", "Si", "Si", "Si", "Si", "Si", "Si", "Si", "Si", "Si", "Si", "Si", "Si", "Si", "Si", "Si", "Si", "Si", "Si", "Si", "Si", "Si", "Si", "Si", "Si", "Si", "Si", "Si", "Si", "Si", "Si", "Si", "Si", "Si", "Si", "Si", "Si", "Si", "Si", "Si", "Si", "Si", "Si", "Si", "Si", "Si", "Si", "Si", "Si", "Si", "Si", "Si", "Si", "Si", "Si", "Si", "Si", "Si", "Si", "Si", "Si", "Si", "Si", "Si", "Si", "Si", "Si", "Si", "Si", "Si", "Si", "Si", "Si", "Si", "Si", "Si", "Si", "Si", "Si", "Si", "Si", "Si", "Ir", "Ir", "Ir", "Si", "Si", "Si", "Ir", "Ir", "Ir", "Si", "Si", "Ir", "Ir", "Si", "Si", "Si", "Si", "Si", "Si", "Si", "Ir", "Ir", "Si", "Si", "Si", "Ir", "Ir", "Ir", "Ir", "Ir", "Ir", "Ir", "Ir", "Ir", "Ir", "W", "W", "W", "W", "Ir", "W", "Ir", "Ir", "Ir", "Ir", "Ir", "Ir", "Ir", "Ir", "Ir", "W", "W", "W", "W", "W", "Ir", "Ir", "Ir", "Ir", "Ir", "Ir", "Ir", "Ir", "Ir", "Ir", "Ir", "Ir", "Ir", "Ir", "Ir", "Ir", "Ir", "Ir", "Ir", "Ir", "W", "W", "W", "W", "W", "Ir", "Ir", "Ir", "Ir", "Ir"], "cartesian_positions_angstrom": [[-7.071, 14.722, -14.953], [-4.7, 4.733, -14.85], [-1.633, 1.658, -14.883], [-2.761, 6.636, -14.796], [-12.099, 15.804, -14.866], [0.276, 3.513, -14.841], [-3.967, 11.604, -14.796], [-10.15, 17.738, -14.831], [-5.856, 9.77, -14.774], [-8.988, 12.772, -14.866], [-8.371, 10.329, -14.137], [-9.581, 15.257, -14.142], [2.762, 2.934, -14.095], [-2.192, 4.168, -14.034], [0.858, 1.01, -14.018], [-11.482, 13.324, -14.058], [-6.522, 12.285, -13.971], [-5.314, 7.296, -13.853], [-0.289, 6.055, -13.876], [-3.291, 9.033, -13.753], [1.574, 4.558, -12.774], [-4.975, 5.276, -12.62], [-3.69, 11.261, -12.448], [-11.228, 16.654, -12.394], [-0.66, 2.691, -12.362], [-6.802, 10.58, -12.309], [-7.636, 14.574, -12.278], [-13.268, 15.383, -12.121], [-9.963, 13.949, -12.185], [-9.368, 9.538, -12.076], [-12.716, 12.803, -12.049], [-3.024, 3.207, -11.93], [-1.41, 5.09, -11.856], [-3.633, 7.455, -11.786], [-8.77, 11.891, -11.861], [3.62, 3.856, -11.643], [-4.982, 9.357, -11.563], [0.75, 3.862, -10.68], [-3.747, 5.256, -10.628], [-7.668, 9.01, -10.57], [-11.615, 14.223, -10.51], [-10.681, 12.008, -10.46], [-1.744, 7.636, -10.316], [-7.797, 13.366, -10.144], [-11.554, 17.4, -10.124], [-0.093, 5.971, -10.07], [-0.04, 1.67, -10.037], [-3.785, 10.544, -9.953], [-5.865, 9.523, -9.046], [-5.642, 13.304, -9.044], [-5.573, 5.846, -8.973], [-13.382, 13.588, -8.896], [-2.14, 5.634, -8.794], [-9.743, 13.687, -8.837], [1.936, 1.92, -8.76], [1.873, 5.76, -8.728], [-9.638, 11.524, -7.652], [-1.99, 7.7, -7.546], [-5.782, 11.465, -7.575], [-5.666, 7.719, -7.506], [-9.601, 15.542, -7.45], [-13.459, 15.39, -7.417], [1.934, 3.832, -7.403], [-1.932, 3.809, -7.371], [-3.832, 11.517, -6.192], [-7.713, 11.533, -6.185], [-3.906, 3.838, -6.134], [-3.828, 7.711, -6.097], [0.011, -0.006, -6.079], [0.011, 3.845, -6.077], [-7.65, 15.381, -6.152], [-11.522, 15.41, -6.103], [-7.693, 9.616, -4.76], [-7.693, 13.462, -4.76], [-3.846, 5.77, -4.76], [-3.846, 9.616, -4.76], [0.0, 1.923, -4.76], [0.0, 5.77, -4.76], [-11.539, 13.462, -4.76], [-11.539, 17.309, -4.76], [-1.923, 9.616, -3.4], [-5.77, 9.616, -3.4], [-1.923, 1.923, -3.4], [-1.923, 5.77, -3.4], [-13.462, 13.462, -3.4], [1.923, 1.923, -3.4], [-9.616, 9.616, -3.4], [-9.616, 13.462, -3.4], [-5.77, 7.693, -2.04], [-5.77, 11.539, -2.04], [-1.923, 3.846, -2.04], [-1.923, 7.693, -2.04], [-13.462, 15.386, -2.04], [1.923, 3.846, -2.04], [-9.616, 11.539, -2.04], [-9.616, 15.386, -2.04], [-3.846, 3.846, -0.68], [-3.846, 7.693, -0.68], [0.0, 0.0, -0.68], [0.0, 3.846, -0.68], [-7.693, 15.386, -0.68], [-11.539, 15.386, -0.68], [-7.693, 7.693, -0.68], [-7.693, 11.539, -0.68], [-3.846, 5.77, 0.68], [-3.846, 9.616, 0.68], [0.0, 1.923, 0.68], [0.0, 5.77, 0.68], [-11.539, 13.462, 0.68], [-11.539, 17.309, 0.68], [-7.693, 9.616, 0.68], [-7.693, 13.462, 0.68], [-1.923, 1.923, 2.04], [-1.923, 5.77, 2.04], [-13.462, 13.462, 2.04], [1.923, 1.923, 2.04], [-9.616, 9.616, 2.04], [-9.616, 13.462, 2.04], [-1.923, 9.616, 2.04], [-5.77, 9.616, 2.04], [-1.923, 3.846, 3.4], [-1.923, 7.693, 3.4], [-13.462, 15.386, 3.4], [1.923, 3.846, 3.4], [-9.616, 11.539, 3.4], [-9.616, 15.386, 3.4], [-5.77, 7.693, 3.4], [-5.77, 11.539, 3.4], [0.0, 0.0, 4.76], [0.0, 3.846, 4.76], [-7.693, 15.386, 4.76], [-11.539, 15.386, 4.76], [-7.693, 7.693, 4.76], [-7.693, 11.539, 4.76], [-3.846, 3.846, 4.76], [-3.846, 7.693, 4.76], [0.022, 1.924, 6.066], [-0.051, 5.79, 6.111], [-11.537, 13.433, 6.139], [-11.509, 17.288, 6.092], [-7.755, 9.614, 6.122], [-7.652, 13.456, 6.196], [-3.834, 5.803, 6.153], [-3.869, 9.616, 6.137], [-1.923, 2.034, 7.346], [-13.434, 17.186, 7.399], [-5.848, 9.611, 7.449], [-5.772, 5.796, 7.501], [-9.621, 13.395, 7.521], [-9.626, 17.22, 7.505], [-1.925, 5.898, 7.579], [-5.726, 13.417, 7.662], [2.021, 3.86, 8.457], [-5.774, 7.729, 8.819], [-1.923, 3.904, 8.798], [-13.392, 15.278, 8.849], [-9.73, 15.287, 8.911], [-5.747, 11.394, 8.956], [-9.598, 11.555, 9.015], [-1.826, 7.853, 9.005], [0.185, 3.987, 9.805], [3.78, 3.794, 9.918], [-11.61, 11.772, 10.179], [-3.843, 8.078, 10.22], [-4.031, 10.5, 10.34], [-11.608, 15.148, 10.457], [-4.174, 4.561, 10.889], [-8.348, 12.275, 10.956], [0.242, 1.971, 10.999], [-6.228, 8.125, 11.185], [-1.874, 3.606, 11.197], [-6.207, 11.314, 11.36], [-12.063, 17.37, 11.34], [-8.332, 8.982, 11.478], [0.689, 5.563, 11.435], [-9.35, 14.498, 11.534], [-11.888, 13.186, 12.071], [-3.86, 6.779, 12.219], [-1.438, 7.19, 12.699], [-10.314, 16.522, 12.889], [1.571, 1.869, 12.92], [-8.46, 10.69, 12.968], [-2.819, 4.803, 13.007], [-6.318, 9.611, 13.07], [1.788, 4.234, 13.035], [-6.101, 6.692, 13.09], [-12.848, 15.123, 13.036], [-9.81, 12.689, 13.071], [-0.742, 2.747, 13.143], [-11.38, 18.707, 13.309], [-0.549, 5.088, 13.442], [-6.073, 12.53, 13.531], [-8.246, 15.028, 13.553], [-3.554, 8.635, 13.657], [-4.23, 4.537, 14.808], [-11.404, 15.594, 14.917], [-8.349, 12.6, 14.971], [-10.258, 10.706, 14.97], [-13.289, 13.669, 14.963], [-1.089, 1.382, 14.997], [-7.183, 7.601, 15.039], [-2.315, 6.475, 15.014], [-5.252, 9.461, 15.096], [0.785, 3.323, 15.094], [-7.749, 10.08, 15.752], [-13.945, 16.184, 15.719], [-1.739, 3.922, 15.801], [-4.768, 6.989, 15.86], [-5.834, 12.012, 15.862], [-10.831, 13.196, 15.837], [0.242, 5.886, 15.821], [-8.905, 15.072, 15.852], [-12.048, 18.111, 15.825], [-2.771, 8.924, 15.941], [-3.214, 5.452, 17.419], [-6.248, 8.577, 17.464], [-9.3, 11.612, 17.413], [-12.407, 14.698, 17.391], [-0.143, 2.354, 17.409], [-1.256, 7.378, 17.388], [-4.317, 10.502, 17.443], [-7.377, 13.547, 17.416], [-10.492, 16.609, 17.358], [1.785, 4.297, 17.397], [-5.673, 6.078, 18.262], [-8.73, 9.143, 18.26], [-11.807, 12.2, 18.197], [-14.923, 15.252, 18.164], [-2.626, 2.949, 18.215], [-3.762, 7.972, 18.246], [-6.826, 11.059, 18.248], [-9.902, 14.102, 18.192], [-13.014, 17.177, 18.173], [-0.714, 4.859, 18.184], [-2.218, 6.419, 19.811], [-5.313, 9.515, 19.866], [-8.363, 12.578, 19.854], [-11.46, 15.642, 19.779], [0.824, 3.318, 19.811], [-4.142, 4.509, 19.807], [-7.204, 7.605, 19.894], [-10.273, 10.671, 19.87], [-13.367, 13.727, 19.782], [-1.096, 1.396, 19.794], [-2.801, 8.928, 20.657], [-5.867, 12.024, 20.701], [-8.947, 15.075, 20.629], [-12.044, 18.151, 20.559], [0.277, 5.826, 20.658], [-4.692, 7.021, 20.645], [-7.788, 10.101, 20.723], [-10.85, 13.172, 20.586], [-13.975, 16.21, 20.551], [-1.667, 3.9, 20.601]]}, "structure_relaxed_in_r2scan": {"lattice_angstrom": [[3.846, 3.846, 0.0], [-15.386, 15.386, 0.0], [-3.553, 1.858, 37.007]], "species": ["Ir", "Ir", "Ir", "W", "W", "W", "Ir", "Ir", "W", "W", "Ir", "Ir", "Ir", "Ir", "Ir", "Ir", "Ir", "Ir", "Ir", "Ir", "Si", "Si", "Si", "Ir", "Ir", "Si", "Ir", "Si", "Si", "Si", "Si", "Si", "Si", "Si", "Ir", "Ir", "Ir", "Si", "Ir", "Ir", "Ir", "Si", "Si", "Si", "Si", "Ir", "Si", "Si", "Si", "Si", "Si", "Si", "Si", "Si", "Si", "Si", "Si", "Si", "Si", "Si", "Si", "Si", "Si", "Si", "Si", "Si", "Si", "Si", "Si", "Si", "Si", "Si", "Si", "Si", "Si", "Si", "Si", "Si", "Si", "Si", "Si", "Si", "Si", "Si", "Si", "Si", "Si", "Si", "Si", "Si", "Si", "Si", "Si", "Si", "Si", "Si", "Si", "Si", "Si", "Si", "Si", "Si", "Si", "Si", "Si", "Si", "Si", "Si", "Si", "Si", "Si", "Si", "Si", "Si", "Si", "Si", "Si", "Si", "Si", "Si", "Si", "Si", "Si", "Si", "Si", "Si", "Si", "Si", "Si", "Si", "Si", "Si", "Si", "Si", "Si", "Si", "Si", "Si", "Si", "Si", "Si", "Si", "Si", "Si", "Si", "Si", "Si", "Si", "Si", "Si", "Si", "Si", "Si", "Si", "Si", "Si", "Si", "Si", "Si", "Si", "Si", "Si", "Si", "Si", "Si", "Si", "Si", "Si", "Si", "Ir", "Ir", "Ir", "Si", "Si", "Si", "Ir", "Ir", "Ir", "Si", "Si", "Ir", "Ir", "Si", "Si", "Si", "Si", "Si", "Si", "Si", "Ir", "Ir", "Si", "Si", "Si", "Ir", "Ir", "Ir", "Ir", "Ir", "Ir", "Ir", "Ir", "Ir", "Ir", "W", "W", "W", "W", "Ir", "W", "Ir", "Ir", "Ir", "Ir", "Ir", "Ir", "Ir", "Ir", "Ir", "W", "W", "W", "W", "W", "Ir", "Ir", "Ir", "Ir", "Ir", "Ir", "Ir", "Ir", "Ir", "Ir", "Ir", "Ir", "Ir", "Ir", "Ir", "Ir", "Ir", "Ir", "Ir", "Ir", "W", "W", "W", "W", "W", "Ir", "Ir", "Ir", "Ir", "Ir"], "cartesian_positions_angstrom": [[-6.984, 14.77, -14.924], [-4.649, 4.754, -14.763], [-1.532, 1.643, -14.858], [-2.688, 6.658, -14.641], [-11.984, 15.854, -14.881], [0.341, 3.51, -14.81], [-3.913, 11.653, -14.789], [-10.076, 17.752, -14.863], [-5.833, 9.774, -14.786], [-8.916, 12.803, -14.834], [-8.31, 10.347, -14.103], [-9.479, 15.303, -14.102], [2.823, 2.972, -14.063], [-2.072, 4.165, -13.969], [0.98, 0.998, -14.055], [-11.441, 13.446, -14.028], [-6.443, 12.289, -13.97], [-5.278, 7.301, -13.833], [-0.136, 6.042, -13.85], [-3.324, 9.159, -13.828], [1.58, 4.516, -12.644], [-5.152, 5.244, -12.538], [-3.593, 11.252, -12.434], [-11.165, 16.648, -12.417], [-0.551, 2.528, -12.42], [-6.703, 10.538, -12.319], [-7.554, 14.373, -12.24], [-13.102, 15.302, -12.155], [-9.881, 13.779, -12.217], [-9.265, 9.439, -12.074], [-12.65, 12.635, -12.05], [-2.777, 3.36, -11.856], [-1.895, 5.784, -12.14], [-3.667, 7.368, -11.965], [-8.704, 11.778, -11.762], [3.822, 3.835, -11.712], [-4.935, 9.319, -11.448], [0.229, 3.874, -10.746], [-3.931, 5.267, -10.56], [-7.587, 8.963, -10.528], [-11.562, 14.077, -10.545], [-10.658, 11.887, -10.453], [-1.899, 7.635, -10.383], [-7.734, 13.269, -10.069], [-11.528, 17.448, -10.158], [-0.158, 6.019, -10.253], [-0.09, 1.589, -10.044], [-3.742, 10.552, -9.878], [-5.848, 9.487, -8.988], [-5.592, 13.285, -8.987], [-5.617, 5.816, -8.833], [-13.366, 13.594, -8.928], [-2.145, 5.693, -8.832], [-9.704, 13.644, -8.842], [1.924, 1.967, -8.824], [1.752, 5.787, -8.816], [-9.613, 11.5, -7.622], [-2.016, 7.68, -7.481], [-5.737, 11.457, -7.535], [-5.662, 7.715, -7.441], [-9.614, 15.541, -7.468], [-13.472, 15.417, -7.455], [1.892, 3.879, -7.447], [-1.949, 3.825, -7.431], [-3.818, 11.519, -6.15], [-7.696, 11.523, -6.171], [-3.897, 3.839, -6.131], [-3.828, 7.708, -6.049], [-0.016, 0.005, -6.11], [-0.019, 3.844, -6.096], [-7.658, 15.373, -6.157], [-11.537, 15.418, -6.116], [-7.693, 9.616, -4.76], [-7.693, 13.462, -4.76], [-3.846, 5.77, -4.76], [-3.846, 9.616, -4.76], [0.0, 1.923, -4.76], [0.0, 5.77, -4.76], [-11.539, 13.462, -4.76], [-11.539, 17.309, -4.76], [-1.923, 9.616, -3.4], [-5.77, 9.616, -3.4], [-1.923, 1.923, -3.4], [-1.923, 5.77, -3.4], [-13.462, 13.462, -3.4], [1.923, 1.923, -3.4], [-9.616, 9.616, -3.4], [-9.616, 13.462, -3.4], [-5.77, 7.693, -2.04], [-5.77, 11.539, -2.04], [-1.923, 3.846, -2.04], [-1.923, 7.693, -2.04], [-13.462, 15.386, -2.04], [1.923, 3.846, -2.04], [-9.616, 11.539, -2.04], [-9.616, 15.386, -2.04], [-3.846, 3.846, -0.68], [-3.846, 7.693, -0.68], [0.0, 0.0, -0.68], [0.0, 3.846, -0.68], [-7.693, 15.386, -0.68], [-11.539, 15.386, -0.68], [-7.693, 7.693, -0.68], [-7.693, 11.539, -0.68], [-3.846, 5.77, 0.68], [-3.846, 9.616, 0.68], [0.0, 1.923, 0.68], [0.0, 5.77, 0.68], [-11.539, 13.462, 0.68], [-11.539, 17.309, 0.68], [-7.693, 9.616, 0.68], [-7.693, 13.462, 0.68], [-1.923, 1.923, 2.04], [-1.923, 5.77, 2.04], [-13.462, 13.462, 2.04], [1.923, 1.923, 2.04], [-9.616, 9.616, 2.04], [-9.616, 13.462, 2.04], [-1.923, 9.616, 2.04], [-5.77, 9.616, 2.04], [-1.923, 3.846, 3.4], [-1.923, 7.693, 3.4], [-13.462, 15.386, 3.4], [1.923, 3.846, 3.4], [-9.616, 11.539, 3.4], [-9.616, 15.386, 3.4], [-5.77, 7.693, 3.4], [-5.77, 11.539, 3.4], [0.0, 0.0, 4.76], [0.0, 3.846, 4.76], [-7.693, 15.386, 4.76], [-11.539, 15.386, 4.76], [-7.693, 7.693, 4.76], [-7.693, 11.539, 4.76], [-3.846, 3.846, 4.76], [-3.846, 7.693, 4.76], [0.017, 1.921, 6.069], [-0.06, 5.785, 6.102], [-11.524, 13.435, 6.144], [-11.492, 17.29, 6.098], [-7.755, 9.614, 6.116], [-7.64, 13.46, 6.186], [-3.842, 5.803, 6.137], [-3.865, 9.618, 6.134], [-1.94, 2.024, 7.344], [-13.432, 17.174, 7.386], [-5.848, 9.615, 7.44], [-5.768, 5.792, 7.495], [-9.596, 13.402, 7.513], [-9.605, 17.231, 7.525], [-1.942, 5.888, 7.556], [-5.72, 13.416, 7.657], [2.02, 3.838, 8.442], [-5.754, 7.729, 8.792], [-1.945, 3.905, 8.769], [-13.385, 15.299, 8.862], [-9.704, 15.285, 8.913], [-5.707, 11.395, 8.94], [-9.525, 11.57, 9.018], [-1.847, 7.832, 8.98], [0.165, 4.021, 9.778], [3.769, 3.818, 9.921], [-11.556, 11.813, 10.138], [-3.81, 8.156, 10.247], [-3.911, 10.566, 10.288], [-11.583, 15.202, 10.48], [-4.152, 4.533, 10.828], [-8.22, 12.32, 10.93], [0.183, 1.999, 10.982], [-6.165, 8.246, 11.131], [-1.888, 3.652, 11.161], [-6.069, 11.364, 11.366], [-12.043, 17.406, 11.345], [-8.288, 9.154, 11.329], [0.635, 5.608, 11.406], [-9.288, 14.576, 11.528], [-11.838, 13.226, 12.025], [-3.883, 6.874, 12.268], [-1.437, 7.226, 12.696], [-10.281, 16.489, 12.896], [1.55, 1.89, 12.865], [-8.387, 10.756, 12.946], [-2.864, 4.87, 12.969], [-6.281, 9.687, 13.079], [1.796, 4.248, 12.95], [-6.18, 6.825, 13.023], [-12.868, 15.143, 13.035], [-9.746, 12.709, 12.99], [-0.764, 2.759, 13.112], [-11.37, 18.689, 13.355], [-0.596, 5.097, 13.424], [-5.341, 12.4, 13.636], [-8.203, 14.958, 13.549], [-3.516, 8.735, 13.667], [-4.259, 4.53, 14.777], [-11.388, 15.561, 14.892], [-8.437, 12.588, 14.994], [-10.276, 10.637, 14.97], [-13.228, 13.612, 14.932], [-1.112, 1.369, 14.949], [-7.251, 7.602, 15.026], [-2.352, 6.486, 14.983], [-5.271, 9.427, 15.132], [0.755, 3.336, 15.031], [-7.783, 10.104, 15.742], [-13.97, 16.155, 15.656], [-1.756, 3.92, 15.767], [-4.794, 6.95, 15.864], [-5.905, 11.978, 15.915], [-10.846, 13.156, 15.831], [0.211, 5.888, 15.787], [-8.916, 15.042, 15.851], [-12.097, 18.107, 15.835], [-2.793, 8.942, 15.953], [-3.231, 5.436, 17.421], [-6.29, 8.53, 17.484], [-9.318, 11.578, 17.435], [-12.428, 14.685, 17.384], [-0.153, 2.341, 17.37], [-1.292, 7.372, 17.368], [-4.359, 10.471, 17.469], [-7.409, 13.517, 17.396], [-10.507, 16.598, 17.295], [1.772, 4.276, 17.33], [-5.699, 6.044, 18.268], [-8.76, 9.104, 18.281], [-11.826, 12.183, 18.185], [-14.94, 15.235, 18.138], [-2.652, 2.929, 18.175], [-3.792, 7.953, 18.256], [-6.852, 11.013, 18.271], [-9.929, 14.088, 18.172], [-13.029, 17.163, 18.156], [-0.736, 4.842, 18.147], [-2.236, 6.401, 19.789], [-5.323, 9.49, 19.89], [-8.399, 12.553, 19.833], [-11.485, 15.64, 19.76], [0.802, 3.308, 19.755], [-4.158, 4.494, 19.804], [-7.227, 7.583, 19.918], [-10.301, 10.652, 19.851], [-13.396, 13.712, 19.755], [-1.111, 1.38, 19.74], [-2.819, 8.904, 20.708], [-5.894, 11.992, 20.71], [-8.986, 15.058, 20.622], [-12.057, 18.136, 20.557], [0.256, 5.803, 20.623], [-4.718, 6.998, 20.641], [-7.809, 10.074, 20.69], [-10.902, 13.158, 20.538], [-13.992, 16.197, 20.502], [-1.675, 3.886, 20.542]]}}], "notes_on_the_results": {"notes": ["in its cell the two crystals have mixed, so the interface isn't abrupt: the barrier there is that of the mixed layer found, and not of the contact's own crystal and face, and the interface energy includes the heat of that reaction, as far as this thin cell and short search let it go", "the search could add or remove atoms at the chemical potentials given, as if from a reservoir, and the interface energy includes what that gained; had the two crystals been their only source, with pure elements left over, the same cells would give 0.25 J/m², or less if those elements reacted in turn"]}, "run_times": ["structure search with the learned potential PET-MAD, 3 runs (161 to 254 atoms): 669 to 1,931 s each on 16 vCPUs (AMD EPYC).", "r²SCAN relaxation in our DFT code (254 atoms): 772 s on 60 vCPUs (AMD EPYC).", "r²SCAN single point in our DFT code (254 atoms): 546 s on 60 vCPUs (AMD EPYC)."]}